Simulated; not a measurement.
{"formula": "MgAg2Zn", "space_group": "Imm2", "property": "optical response and colour of a metal", "method": {"name": "r²SCAN", "program": "dft", "known_error": "In our tests on 21 metals, its reflectance near 633 nm missed the measured one by 4 percentage points in the median, but by 19 to 28 in copper, TiN and AuAl₂, and in an earlier test by 38 in VN."}, "notes": ["The spectrum is that of independent particles, without local fields or spin–orbit coupling. The free electrons' damping isn't calculated, but taken as 0.1 eV. The transitions between bands are smeared by 0.1 eV, and their lifetimes, which would smooth peaks and dips, are left out.", "A reflectance is a flat surface's at normal incidence, and the colour is that of its mirror reflection in daylight. They and ε are means over polarisations. The film is free-standing and has that mean ε, and the sunlight is AM1.5G. The sphere is far smaller than the wavelength, and a value for a range is a mean over photon energy. The dip is the lowest clear local minimum from 390 to 750 nm, and its place is only rough.", "r²SCAN puts the filled d bands of Ag too high, so any transitions from them begin too low, in a true metal by some tenths of an eV.", "The lowest plasmon is taken as the first energy at which ε₁ rises through zero with an ε₂ under 2, or under 5 if that zero is sharp. The strongest peak of energy loss can lie far higher. Over 8 eV ε₁ often grazes zero, so the plasmon can be many eV wide, and another zero could have counted. Its energy hasn't been tested against measurement."], "caution": "The crystal's structure or ground state is in some doubt; see the notes after the results.", "structure": {"cell": {"a": 3.901, "b": 3.982, "c": 8.565}, "sites": [["Mg", "2a", 0, 0, 0], ["Ag", "2a", 0, 0, 0.498], ["Ag", "2b", 0, 0.5, 0.2489], ["Zn", "2b", 0, 0.5, 0.7507]], "relaxed_in": "r²SCAN", "starting_structure": "a calculated one from the Alexandria database"}, "values": {"unscreened_plasma_energy_of_free_electrons_eV": 7.36, "least_unscreened_plasma_energy_over_polarisations_eV": 5.87, "polarisation_of_plasmon_and_onset": "along a", "lowest_plasmon_eV": 8.69, "interband_onset_eV": null, "reflectance_percent": {"450 nm": 77, "550 nm": 70, "633 nm": 76, "650 nm": 78}, "permittivity_at_633_nm": {"ε1": -17, "ε2": 14}, "dip_in_reflectance": {"wavelength_nm": 530, "reflectance_percent": 70}, "interband_ε2": {"0.5 eV": 37, "0.75 eV": 61, "1 eV": 55, "1.25 eV": 30, "1.5 eV": 20, "2 eV": 13, "3 eV": 5.9, "5 eV": 2.4}, "plasmonic_quality_−ε1/ε2_at_633_nm": 1.2, "colour_CIELAB": {"L*": 88, "a*": 4, "b*": -4, "C*": 6}, "sunlight_absorbed_by_an_opaque_piece_percent": 21, "daylight_through_a_10_nm_film_percent": 23, "width_of_hyperbolic_range_eV": 0.0, "absorption_of_a_small_sphere_in_water_um2_per_um3": {"400 to 700 nm": 13, "700 to 1350 nm": 2.3}, "mean_interband_ε2_from_800_to_2500_nm": 43}, "ground_state": {"method": "r²SCAN", "program": "dft", "energy_above_hull_meV_per_atom": 15, "magnetic_order": "none"}, "notes_on_the_results": {"notes": ["The free electrons' plasma energy is 7.36 eV (8.0 along a, 8.0 along b and 5.9 along c). The plasmon is given for light polarised along a, where the crystal conducts best. With the transitions between bands, the lowest plasmon lies at 8.69 eV, where that polarisation's ε₁ rises through zero and ε₂, with the free electrons' part, is 1.6.", "Up to 8 eV, the mean ε₂ of the transitions between bands has a local peak of 61 at 0.8 eV. For light polarised along a, the ε₂ of the transitions between bands is already over 1 at 0.3 eV, the lowest energy that is looked at, so no onset is given. A clear window, in which it stays under 1 just above the plasmon, is looked for only where the plasmon lies under 5 eV.", "At 633 nm, depending on the polarisation, it reflects 76% along a, 78% along b and 74% along c, a contrast of 4 points.", "Between 0.5 and 5 eV, a small sphere of it in water absorbs with its most prominent peak at 4.70 eV, where its cross-section for each volume is 202 μm² per μm³ and ε is −3.2 + 2.1i for the polarisation that absorbs most. The sphere's plasmon needs ε₁ near −3.5 and a small ε₂.", "From 0.69 eV to 0.88 eV, ε₁ is negative for one polarisation and positive for another. But to count as hyperbolic it has to be larger in size than ε₂ in both, and no such range is 0.05 eV wide. Within that stretch it comes nearest at 0.78 eV, where ε is −94 + 63i along a, −99 + 75i along b and 8.3 + 77i along c.", "The remaining notes are on the crystal's structure and ground state.", "The crystal's structure is within 0.1 Å of space group I-4m2.", "The crystal's relaxation began in space group Cm with 4 atoms in the primitive cell, and ended within 0.03 Å of the higher symmetry of space group Imm2.", "Another structure of this formula, a measured one (COD 1509668) in space group Fm-3m, lies 11 meV per atom below the crystal."]}, "run_times": {"this_property": ["r²SCAN single point with independent-particle optics (4 atoms, 864 k-points, 52 bands, k·p interpolation between the k-points): 64 s on 4 vCPUs (Intel Xeon)."]}}